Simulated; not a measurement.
{"material": "amorphous Si₀.₉Sc₀.₁O₁.₉₅ on GaN", "family": "amorphous insulators on GaN and silicon carbide", "design": {"channel": "GaN", "host": "Si", "guest": "Sc", "share": 0.1, "nitrogen": 0}, "what": "one periodic stack of amorphous Si₀.₉Sc₀.₁O₁.₉₅ and GaN(0001), with two interfaces", "formula": "Ga120Sc4H18N120O89Si37", "method": "Quenched from the melt with the learned potential PET-MAD, and partly relaxed in r²SCAN with the channel's inner planes held. The barriers use this stack's line-up, HSE06 edges for the channel, and dielectric-dependent PBE0 edges for the vibrating glass. The channel is two mirrored halves, whose backs are capped with hydrogen and face each other across a gap.", "check_against_measurements": {"summary": "Barriers for holes were compared with 18 photoemission values from three groups, mostly of simple oxides on GaN. A change of insulator within one group's values was 0.63 eV off, against 1.03 eV for predicting no change, but among the metal oxides alone it was hardly better than predicting no change. Barriers for electrons failed the same check (1.6 eV off, no better than no change), and oxynitrides, the interface's own dipole and the other properties are unchecked.", "properties": {"barrier for holes": {"bar": "missed, with an error in a change of 0.63 eV, where 0.5 was allowed and predicting no change gives 1.03", "least_change_taken_as_resolved": "0.65 eV"}}, "failed": {"barrier for electrons": "an error in a change of 1.63 eV, against a bar of 0.50 and 1.60 for predicting no change"}}, "known_limit": "Against 12 measured cases on GaN and SiC, ten of this method's conduction edges were within about 0.8 eV, as often high as low. MgO's was about 3 eV too low, and that of an oxide of Al and Ti 1.5 eV too high. So a change in the barrier for electrons between insulators was no better than predicting none.", "caveats": ["By our own rule, a cell is partly crystallised if its cations' strongest Bragg peak is over half a perfect crystal's. Glassy ones have 0.15 to 0.4 of it, and some lie between.", "The hybrid's gaps of these glasses can miss those of real films by about 2 eV either way. Silica's is 9.9 eV against a measured 8.9 (Afanas'ev and Stesmans, 2000), and MgO's barriers on GaN are 2.3 eV for holes and 0.1 for electrons, against a measured 1.2 and 2.8 (Supardan and colleagues, 2019)."], "against_photoemission": "This very pair wasn't compared. In the check's SiO₂ on GaN, the barrier for holes is within 0.1 eV of the median of 2 series of measurements (whose values span 1.2 eV). This design may miss by another amount.", "quench_ps": 13.8, "partly_crystallised": false, "strongest_bragg_peak_of_the_cations": 0.21, "barriers_ev": {"electrons": 3.468, "holes": 2.505}, "r2scan_gap_at_one_k_point_ev": 1.249, "largest_force_left_ev_angstrom": 0.105, "structure_from_learned_potential": {"lattice_angstrom": [[9.567, 5.524, 0.0], [-9.567, 5.524, 0.0], [0.0, 0.0, 47.306]], "sites_fractional": [["Ga", 0.0041, 0.4989, 0.5953], ["Ga", 0.1697, 0.832, 0.5876], ["Ga", 0.0036, 0.0002, 0.5891], ["Ga", 0.1734, 0.3378, 0.5923], ["Ga", 0.3518, 0.6778, 0.5984], ["Ga", 0.3432, 0.1719, 0.5984], ["Ga", 0.5051, 0.5001, 0.5952], ["Ga", 0.678, 0.8334, 0.5897], ["Ga", 0.5156, 0.005, 0.594], ["Ga", 0.6619, 0.3211, 0.5944], ["Ga", 0.8406, 0.6657, 0.5942], ["Ga", 0.8487, 0.1653, 0.5929], ["N", 0.1767, 0.6672, 0.582], ["N", 0.3403, 0.0022, 0.5832], ["N", 0.1772, 0.1686, 0.58], ["N", 0.3425, 0.5092, 0.5814], ["N", 0.5068, 0.8369, 0.5791], ["N", 0.5008, 0.3323, 0.5803], ["N", 0.6726, 0.6605, 0.5795], ["N", 0.8386, 0.9999, 0.5763], ["N", 0.68, 0.1668, 0.5794], ["N", 0.8322, 0.4932, 0.5816], ["N", 0.005, 0.8298, 0.5772], ["N", 0.0069, 0.338, 0.5788], ["Ga", 0.1683, 0.6644, 0.539], ["Ga", 0.3358, 0.0027, 0.5389], ["Ga", 0.1693, 0.1678, 0.5387], ["Ga", 0.3355, 0.5026, 0.5395], ["Ga", 0.4998, 0.8333, 0.5385], ["Ga", 0.4998, 0.3333, 0.5391], ["Ga", 0.6671, 0.6645, 0.5384], ["Ga", 0.8333, 0.0006, 0.5367], ["Ga", 0.6692, 0.1671, 0.5385], ["Ga", 0.8328, 0.4985, 0.5396], ["Ga", 0.999, 0.8322, 0.5368], ["Ga", 0.0004, 0.3337, 0.5383], ["N", 0.0, 0.5, 0.5247], ["N", 0.1667, 0.8333, 0.5247], ["N", 0.0, 0.0, 0.5247], ["N", 0.1667, 0.3333, 0.5247], ["N", 0.3333, 0.6667, 0.5247], ["N", 0.3333, 0.1667, 0.5247], ["N", 0.5, 0.5, 0.5247], ["N", 0.6667, 0.8333, 0.5247], ["N", 0.5, 0.0, 0.5247], ["N", 0.6667, 0.3333, 0.5247], ["N", 0.8333, 0.6667, 0.5247], ["N", 0.8333, 0.1667, 0.5247], ["Ga", 0.0, 0.5, 0.4833], ["Ga", 0.1667, 0.8333, 0.4833], ["Ga", 0.0, 0.0, 0.4833], ["Ga", 0.1667, 0.3333, 0.4833], ["Ga", 0.3333, 0.6667, 0.4833], ["Ga", 0.3333, 0.1667, 0.4833], ["Ga", 0.5, 0.5, 0.4833], ["Ga", 0.6667, 0.8333, 0.4833], ["Ga", 0.5, 0.0, 0.4833], ["Ga", 0.6667, 0.3333, 0.4833], ["Ga", 0.8333, 0.6667, 0.4833], ["Ga", 0.8333, 0.1667, 0.4833], ["N", 0.1667, 0.6667, 0.4698], ["N", 0.3333, 1.0, 0.4698], ["N", 0.1667, 0.1667, 0.4698], ["N", 0.3333, 0.5, 0.4698], ["N", 0.5, 0.8333, 0.4698], ["N", 0.5, 0.3333, 0.4698], ["N", 0.6667, 0.6667, 0.4698], ["N", 0.8333, 1.0, 0.4698], ["N", 0.6667, 0.1667, 0.4698], ["N", 0.8333, 0.5, 0.4698], ["N", 0.0, 0.8333, 0.4698], ["N", 1.0, 0.3333, 0.4698], ["Ga", 0.1667, 0.6667, 0.4284], ["Ga", 0.3333, 1.0, 0.4284], ["Ga", 0.1667, 0.1667, 0.4284], ["Ga", 0.3333, 0.5, 0.4284], ["Ga", 0.5, 0.8333, 0.4284], ["Ga", 0.5, 0.3333, 0.4284], ["Ga", 0.6667, 0.6667, 0.4284], ["Ga", 0.8333, 1.0, 0.4284], ["Ga", 0.6667, 0.1667, 0.4284], ["Ga", 0.8333, 0.5, 0.4284], ["Ga", 0.0, 0.8333, 0.4284], ["Ga", 1.0, 0.3333, 0.4284], ["N", 0.0, 0.5, 0.4149], ["N", 0.1667, 0.8333, 0.4149], ["N", 0.0, 0.0, 0.4149], ["N", 0.1667, 0.3333, 0.4149], ["N", 0.3333, 0.6667, 0.4149], ["N", 0.3333, 0.1667, 0.4149], ["N", 0.5, 0.5, 0.4149], ["N", 0.6667, 0.8333, 0.4149], ["N", 0.5, 0.0, 0.4149], ["N", 0.6667, 0.3333, 0.4149], ["N", 0.8333, 0.6667, 0.4149], ["N", 0.8333, 0.1667, 0.4149], ["Ga", 0.0, 0.5, 0.3735], ["Ga", 0.1667, 0.8333, 0.3735], ["Ga", 0.0, 0.0, 0.3735], ["Ga", 0.1667, 0.3333, 0.3735], ["Ga", 0.3333, 0.6667, 0.3735], ["Ga", 0.3333, 0.1667, 0.3735], ["Ga", 0.5, 0.5, 0.3735], ["Ga", 0.6667, 0.8333, 0.3735], ["Ga", 0.5, 0.0, 0.3735], ["Ga", 0.6667, 0.3333, 0.3735], ["Ga", 0.8333, 0.6667, 0.3735], ["Ga", 0.8333, 0.1667, 0.3735], ["N", 0.1667, 0.6667, 0.36], ["N", 0.3333, 1.0, 0.36], ["N", 0.1667, 0.1667, 0.36], ["N", 0.3333, 0.5, 0.36], ["N", 0.5, 0.8333, 0.36], ["N", 0.5, 0.3333, 0.36], ["N", 0.6667, 0.6667, 0.36], ["N", 0.8333, 1.0, 0.36], ["N", 0.6667, 0.1667, 0.36], ["N", 0.8333, 0.5, 0.36], ["N", 0.0, 0.8333, 0.36], ["N", 1.0, 0.3333, 0.36], ["H", 0.3333, 1.0, 0.3384], ["H", 0.1667, 0.1667, 0.3384], ["H", 0.3333, 0.5, 0.3384], ["H", 0.5, 0.8333, 0.3384], ["H", 0.6667, 0.6667, 0.3384], ["H", 0.6667, 0.1667, 0.3384], ["H", 0.8333, 0.5, 0.3384], ["H", 0.0, 0.8333, 0.3384], ["H", 1.0, 0.3333, 0.3384], ["Ga", 0.9918, 0.4992, 0.0049], ["Ga", 0.1539, 0.8313, 0.9937], ["Ga", 0.9971, 0.0072, 0.0008], ["Ga", 0.1599, 0.3454, 0.9978], ["Ga", 0.3224, 0.6681, 0.0008], ["Ga", 0.3219, 0.1537, 0.0013], ["Ga", 0.4881, 0.4966, 0.9992], ["Ga", 0.6531, 0.8251, 0.0041], ["Ga", 0.5014, 0.9998, 0.0017], ["Ga", 0.6586, 0.3309, 1.0], ["Ga", 0.8245, 0.6665, 0.0037], ["Ga", 0.827, 0.169, 0.0001], ["N", 0.1562, 0.6713, 0.0143], ["N", 0.329, 0.99, 0.0134], ["N", 0.1618, 0.1756, 0.0122], ["N", 0.3266, 0.5024, 0.0136], ["N", 0.4897, 0.8291, 0.0155], ["N", 0.4883, 0.3277, 0.0124], ["N", 0.6558, 0.6595, 0.015], ["N", 0.8257, 0.9978, 0.0127], ["N", 0.6648, 0.1701, 0.0146], ["N", 0.8232, 0.4981, 0.0149], ["N", 0.9955, 0.8389, 0.0122], ["N", 0.9935, 0.3325, 0.0148], ["Ga", 0.1665, 0.6691, 0.0549], ["Ga", 0.3324, 0.9971, 0.0544], ["Ga", 0.1665, 0.1692, 0.0544], ["Ga", 0.3323, 0.5004, 0.0545], ["Ga", 0.4976, 0.8325, 0.0559], ["Ga", 0.4986, 0.3328, 0.0543], ["Ga", 0.6646, 0.6649, 0.0558], ["Ga", 0.8329, 0.0004, 0.0549], ["Ga", 0.6669, 0.1674, 0.0552], ["Ga", 0.8315, 0.4988, 0.0558], ["Ga", 0.0019, 0.8347, 0.0544], ["Ga", 0.0001, 0.3327, 0.0554], ["N", 0.0, 0.5, 0.0684], ["N", 0.1667, 0.8333, 0.0684], ["N", 0.0, 0.0, 0.0684], ["N", 0.1667, 0.3333, 0.0684], ["N", 0.3333, 0.6667, 0.0684], ["N", 0.3333, 0.1667, 0.0684], ["N", 0.5, 0.5, 0.0684], ["N", 0.6667, 0.8333, 0.0684], ["N", 0.5, 0.0, 0.0684], ["N", 0.6667, 0.3333, 0.0684], ["N", 0.8333, 0.6667, 0.0684], ["N", 0.8333, 0.1667, 0.0684], ["Ga", 0.0, 0.5, 0.1098], ["Ga", 0.1667, 0.8333, 0.1098], ["Ga", 0.0, 0.0, 0.1098], ["Ga", 0.1667, 0.3333, 0.1098], ["Ga", 0.3333, 0.6667, 0.1098], ["Ga", 0.3333, 0.1667, 0.1098], ["Ga", 0.5, 0.5, 0.1098], ["Ga", 0.6667, 0.8333, 0.1098], ["Ga", 0.5, 0.0, 0.1098], ["Ga", 0.6667, 0.3333, 0.1098], ["Ga", 0.8333, 0.6667, 0.1098], ["Ga", 0.8333, 0.1667, 0.1098], ["N", 0.1667, 0.6667, 0.1233], ["N", 0.3333, 1.0, 0.1233], ["N", 0.1667, 0.1667, 0.1233], ["N", 0.3333, 0.5, 0.1233], ["N", 0.5, 0.8333, 0.1233], ["N", 0.5, 0.3333, 0.1233], ["N", 0.6667, 0.6667, 0.1233], ["N", 0.8333, 1.0, 0.1233], ["N", 0.6667, 0.1667, 0.1233], ["N", 0.8333, 0.5, 0.1233], ["N", 0.0, 0.8333, 0.1233], ["N", 1.0, 0.3333, 0.1233], ["Ga", 0.1667, 0.6667, 0.1647], ["Ga", 0.3333, 1.0, 0.1647], ["Ga", 0.1667, 0.1667, 0.1647], ["Ga", 0.3333, 0.5, 0.1647], ["Ga", 0.5, 0.8333, 0.1647], ["Ga", 0.5, 0.3333, 0.1647], ["Ga", 0.6667, 0.6667, 0.1647], ["Ga", 0.8333, 1.0, 0.1647], ["Ga", 0.6667, 0.1667, 0.1647], ["Ga", 0.8333, 0.5, 0.1647], ["Ga", 0.0, 0.8333, 0.1647], ["Ga", 1.0, 0.3333, 0.1647], ["N", 0.0, 0.5, 0.1782], ["N", 0.1667, 0.8333, 0.1782], ["N", 0.0, 0.0, 0.1782], ["N", 0.1667, 0.3333, 0.1782], ["N", 0.3333, 0.6667, 0.1782], ["N", 0.3333, 0.1667, 0.1782], ["N", 0.5, 0.5, 0.1782], ["N", 0.6667, 0.8333, 0.1782], ["N", 0.5, 0.0, 0.1782], ["N", 0.6667, 0.3333, 0.1782], ["N", 0.8333, 0.6667, 0.1782], ["N", 0.8333, 0.1667, 0.1782], ["Ga", 0.0, 0.5, 0.2196], ["Ga", 0.1667, 0.8333, 0.2196], ["Ga", 0.0, 0.0, 0.2196], ["Ga", 0.1667, 0.3333, 0.2196], ["Ga", 0.3333, 0.6667, 0.2196], ["Ga", 0.3333, 0.1667, 0.2196], ["Ga", 0.5, 0.5, 0.2196], ["Ga", 0.6667, 0.8333, 0.2196], ["Ga", 0.5, 0.0, 0.2196], ["Ga", 0.6667, 0.3333, 0.2196], ["Ga", 0.8333, 0.6667, 0.2196], ["Ga", 0.8333, 0.1667, 0.2196], ["N", 0.1667, 0.6667, 0.2331], ["N", 0.3333, 1.0, 0.2331], ["N", 0.1667, 0.1667, 0.2331], ["N", 0.3333, 0.5, 0.2331], ["N", 0.5, 0.8333, 0.2331], ["N", 0.5, 0.3333, 0.2331], ["N", 0.6667, 0.6667, 0.2331], ["N", 0.8333, 1.0, 0.2331], ["N", 0.6667, 0.1667, 0.2331], ["N", 0.8333, 0.5, 0.2331], ["N", 0.0, 0.8333, 0.2331], ["N", 1.0, 0.3333, 0.2331], ["H", 0.3333, 1.0, 0.2547], ["H", 0.1667, 0.1667, 0.2547], ["H", 0.3333, 0.5, 0.2547], ["H", 0.5, 0.8333, 0.2547], ["H", 0.6667, 0.6667, 0.2547], ["H", 0.6667, 0.1667, 0.2547], ["H", 0.8333, 0.5, 0.2547], ["H", 0.0, 0.8333, 0.2547], ["H", 1.0, 0.3333, 0.2547], ["O", 0.1426, 0.4626, 0.7727], ["Si", 0.536, 0.1447, 0.8802], ["Si", 0.7782, 0.8821, 0.6933], ["O", 0.1084, 0.3005, 0.7199], ["O", 0.063, 0.7555, 0.957], ["O", 0.8825, 0.0349, 0.7065], ["O", 0.6774, 0.815, 0.6273], ["O", 0.6228, 0.2254, 0.9089], ["O", 0.895, 0.1468, 0.6289], ["O", 0.0765, 0.9434, 0.8637], ["O", 0.5253, 0.7162, 0.7612], ["O", 0.6482, 0.3157, 0.962], ["O", 0.95, 0.0777, 0.853], ["O", 0.9972, 0.321, 0.87], ["O", 0.264, 0.8025, 0.8932], ["O", 0.6001, 0.1281, 0.6797], ["O", 0.984, 0.5041, 0.9645], ["O", 0.9693, 0.1616, 0.91], ["Sc", 0.7416, 0.7514, 0.9361], ["O", 0.3581, 0.3225, 0.7266], ["Si", 0.4147, 0.4119, 0.9325], ["O", 0.497, 0.326, 0.6808], ["O", 0.8168, 0.1933, 0.7323], ["O", 0.3057, 0.1908, 0.6414], ["Si", 0.4128, 0.229, 0.7089], ["O", 0.126, 0.5818, 0.8607], ["Sc", 0.8976, 0.5648, 0.8012], ["Si", 0.6237, 0.1602, 0.6473], ["Si", 0.9387, 0.7954, 0.8804], ["O", 0.2776, 0.7095, 0.7496], ["O", 0.9755, 0.9619, 0.6254], ["O", 0.8949, 0.6907, 0.6313], ["Si", 0.033, 0.2278, 0.6484], ["Si", 0.2857, 0.1914, 0.7993], ["Si", 0.8899, 0.5277, 0.7146], ["O", 0.5526, 0.491, 0.7698], ["O", 0.9328, 0.6912, 0.7136], ["Si", 0.9486, 0.17, 0.7282], ["O", 0.0019, 0.5206, 0.736], ["O", 0.8214, 0.4997, 0.9252], ["O", 0.7473, 0.7774, 0.7212], ["Si", 0.4857, 0.606, 0.8863], ["O", 0.5713, 0.0072, 0.9662], ["O", 0.352, 0.5621, 0.7208], ["O", 0.3875, 0.557, 0.8022], ["Si", 0.2286, 0.4362, 0.7967], ["O", 0.0219, 0.5128, 0.6334], ["O", 0.0768, 0.1327, 0.6677], ["Si", 0.6808, 0.6352, 0.8384], ["O", 0.5436, 0.5632, 0.8587], ["O", 0.4119, 0.7383, 0.6361], ["O", 0.0141, 0.0547, 0.9556], ["O", 0.4707, 0.5017, 0.961], ["Si", 0.5318, 0.6162, 0.7845], ["O", 0.5064, 0.8731, 0.724], ["Sc", 0.6086, 0.0842, 0.7193], ["O", 0.2814, 0.2587, 0.9409], ["O", 0.6238, 0.2236, 0.8534], ["Si", 0.1767, 0.093, 0.9435], ["O", 0.4293, 0.7093, 0.8759], ["Si", 0.4055, 0.3565, 0.6575], ["Si", 0.2761, 0.3957, 0.7115], ["Si", 0.1426, 0.5327, 0.9498], ["O", 0.545, 0.3992, 0.9202], ["O", 0.65, 0.6951, 0.8097], ["O", 0.1721, 0.0194, 0.9141], ["Si", 0.5933, 0.9018, 0.9474], ["O", 0.9974, 0.6901, 0.8859], ["O", 0.376, 0.126, 0.8783], ["Si", 0.036, 0.0144, 0.7712], ["O", 0.0773, 0.6551, 0.785], ["O", 0.8219, 0.7549, 0.8557], ["O", 0.8578, 0.8307, 0.6727], ["O", 0.9905, 0.3162, 0.6702], ["Si", 0.2171, 0.0853, 0.8826], ["O", 0.1176, 0.9115, 0.6582], ["Si", 0.5741, 0.8467, 0.6449], ["O", 0.9921, 0.8891, 0.7499], ["Si", 0.1869, 0.077, 0.6653], ["O", 0.5905, 0.0038, 0.633], ["O", 0.11, 0.5582, 0.9173], ["O", 0.6155, 0.6863, 0.907], ["Si", 0.9235, 0.6071, 0.9502], ["O", 0.7255, 0.5225, 0.8297], ["O", 0.243, 0.3033, 0.7894], ["Si", 0.0384, 0.4336, 0.8442], ["O", 0.2737, 0.668, 0.9635], ["Sc", 0.6307, 0.3165, 0.819], ["O", 0.2011, 0.1306, 0.83], ["O", 0.8999, 0.8328, 0.91], ["Si", 0.1224, 0.6541, 0.8896], ["O", 0.7327, 0.4005, 0.7814], ["O", 0.3696, 0.4788, 0.9063], ["O", 0.774, 0.3008, 0.6405], ["Si", 0.1259, 0.5908, 0.7595], ["O", 0.4425, 0.2386, 0.8061], ["O", 0.7278, 0.4491, 0.7278], ["Si", 0.9233, 0.4047, 0.6569], ["O", 0.6113, 0.7854, 0.966], ["O", 0.8112, 0.6479, 0.7636], ["Si", 0.662, 0.3588, 0.9294], ["Si", 0.4237, 0.8344, 0.8925], ["O", 0.7527, 0.9622, 0.9331], ["O", 0.8882, 0.4721, 0.6838], ["Si", 0.0366, 0.0236, 0.8343], ["Si", 0.4194, 0.7185, 0.7365], ["O", 0.8731, 0.1894, 0.9625], ["O", 0.2703, 0.1001, 0.6946], ["O", 0.8027, 0.6379, 0.9645], ["O", 0.4934, 0.4652, 0.6334], ["O", 0.2006, 0.0682, 0.7768], ["Si", 0.8678, 0.7546, 0.7354], ["O", 0.148, 0.3969, 0.9603], ["O", 0.1682, 0.3342, 0.6301], ["O", 0.9114, 0.4284, 0.827], ["O", 0.3078, 0.3941, 0.6777], ["O", 0.6392, 0.8693, 0.6773], ["Si", 0.6874, 0.4817, 0.7586], ["Si", 0.9533, 0.8401, 0.6462], ["O", 0.231, 0.0385, 0.9694], ["O", 0.18, 0.2101, 0.8805], ["O", 0.476, 0.8317, 0.924], ["O", 0.4938, 0.1755, 0.7287], ["O", 0.1464, 0.4073, 0.8263], ["O", 0.517, 0.9894, 0.8804], ["Si", 0.0253, 0.1973, 0.8779], ["Si", 0.9027, 0.1024, 0.94], ["O", 0.9673, 0.9572, 0.8044], ["O", 0.534, 0.1937, 0.624], ["O", 0.9835, 0.1156, 0.759]]}, "structure_after_r2scan": {"lattice_angstrom": [[9.567, 5.524, 0.0], [-9.567, 5.524, 0.0], [0.0, 0.0, 47.306]], "sites_fractional": [["Ga", 0.0029, 0.4974, 0.595], ["Ga", 0.1693, 0.8311, 0.5878], ["Ga", 0.0035, 0.9993, 0.5888], ["Ga", 0.1727, 0.3368, 0.5922], ["Ga", 0.3505, 0.6766, 0.5979], ["Ga", 0.3441, 0.1715, 0.5979], ["Ga", 0.5048, 0.4999, 0.5948], ["Ga", 0.6774, 0.8334, 0.5897], ["Ga", 0.5146, 0.0043, 0.5937], ["Ga", 0.6615, 0.3206, 0.5941], ["Ga", 0.8402, 0.6658, 0.5942], ["Ga", 0.8478, 0.1648, 0.5925], ["N", 0.1756, 0.6661, 0.5819], ["N", 0.3397, 0.0012, 0.5825], ["N", 0.1774, 0.1681, 0.5801], ["N", 0.342, 0.5081, 0.5812], ["N", 0.5064, 0.8365, 0.579], ["N", 0.5014, 0.3325, 0.58], ["N", 0.6724, 0.6607, 0.5795], ["N", 0.8384, 0.9994, 0.5763], ["N", 0.6793, 0.1663, 0.5793], ["N", 0.8319, 0.4932, 0.5816], ["N", 0.0049, 0.8291, 0.5772], ["N", 0.0066, 0.3372, 0.5786], ["Ga", 0.1682, 0.6644, 0.539], ["Ga", 0.3356, 0.0025, 0.5388], ["Ga", 0.1694, 0.1679, 0.5388], ["Ga", 0.3354, 0.5024, 0.5395], ["Ga", 0.4999, 0.8333, 0.5385], ["Ga", 0.4998, 0.3334, 0.539], ["Ga", 0.6671, 0.6646, 0.5385], ["Ga", 0.8331, 0.0005, 0.5367], ["Ga", 0.6691, 0.1671, 0.5385], ["Ga", 0.8326, 0.4986, 0.5396], ["Ga", 0.9991, 0.8321, 0.5369], ["Ga", 0.0004, 0.3337, 0.5383], ["N", 0.0, 0.5, 0.5247], ["N", 0.1667, 0.8333, 0.5247], ["N", 0.0, 0.0, 0.5247], ["N", 0.1667, 0.3333, 0.5247], ["N", 0.3333, 0.6667, 0.5247], ["N", 0.3333, 0.1667, 0.5247], ["N", 0.5, 0.5, 0.5247], ["N", 0.6667, 0.8333, 0.5247], ["N", 0.5, 0.0, 0.5247], ["N", 0.6667, 0.3333, 0.5247], ["N", 0.8333, 0.6667, 0.5247], ["N", 0.8333, 0.1667, 0.5247], ["Ga", 0.0, 0.5, 0.4833], ["Ga", 0.1667, 0.8333, 0.4833], ["Ga", 0.0, 0.0, 0.4833], ["Ga", 0.1667, 0.3333, 0.4833], ["Ga", 0.3333, 0.6667, 0.4833], ["Ga", 0.3333, 0.1667, 0.4833], ["Ga", 0.5, 0.5, 0.4833], ["Ga", 0.6667, 0.8333, 0.4833], ["Ga", 0.5, 0.0, 0.4833], ["Ga", 0.6667, 0.3333, 0.4833], ["Ga", 0.8333, 0.6667, 0.4833], ["Ga", 0.8333, 0.1667, 0.4833], ["N", 0.1667, 0.6667, 0.4698], ["N", 0.3333, 1.0, 0.4698], ["N", 0.1667, 0.1667, 0.4698], ["N", 0.3333, 0.5, 0.4698], ["N", 0.5, 0.8333, 0.4698], ["N", 0.5, 0.3333, 0.4698], ["N", 0.6667, 0.6667, 0.4698], ["N", 0.8333, 1.0, 0.4698], ["N", 0.6667, 0.1667, 0.4698], ["N", 0.8333, 0.5, 0.4698], ["N", 0.0, 0.8333, 0.4698], ["N", 1.0, 0.3333, 0.4698], ["Ga", 0.1667, 0.6667, 0.4284], ["Ga", 0.3333, 1.0, 0.4284], ["Ga", 0.1667, 0.1667, 0.4284], ["Ga", 0.3333, 0.5, 0.4284], ["Ga", 0.5, 0.8333, 0.4284], ["Ga", 0.5, 0.3333, 0.4284], ["Ga", 0.6667, 0.6667, 0.4284], ["Ga", 0.8333, 1.0, 0.4284], ["Ga", 0.6667, 0.1667, 0.4284], ["Ga", 0.8333, 0.5, 0.4284], ["Ga", 0.0, 0.8333, 0.4284], ["Ga", 1.0, 0.3333, 0.4284], ["N", 0.0, 0.5, 0.4149], ["N", 0.1667, 0.8333, 0.4149], ["N", 0.0, 0.0, 0.4149], ["N", 0.1667, 0.3333, 0.4149], ["N", 0.3333, 0.6667, 0.4149], ["N", 0.3333, 0.1667, 0.4149], ["N", 0.5, 0.5, 0.4149], ["N", 0.6667, 0.8333, 0.4149], ["N", 0.5, 0.0, 0.4149], ["N", 0.6667, 0.3333, 0.4149], ["N", 0.8333, 0.6667, 0.4149], ["N", 0.8333, 0.1667, 0.4149], ["Ga", 0.0, 0.5, 0.3735], ["Ga", 0.1667, 0.8333, 0.3735], ["Ga", 0.0, 0.0, 0.3735], ["Ga", 0.1667, 0.3333, 0.3735], ["Ga", 0.3333, 0.6667, 0.3735], ["Ga", 0.3333, 0.1667, 0.3735], ["Ga", 0.5, 0.5, 0.3735], ["Ga", 0.6667, 0.8333, 0.3735], ["Ga", 0.5, 0.0, 0.3735], ["Ga", 0.6667, 0.3333, 0.3735], ["Ga", 0.8333, 0.6667, 0.3735], ["Ga", 0.8333, 0.1667, 0.3735], ["N", 0.1667, 0.6667, 0.36], ["N", 0.3333, 1.0, 0.36], ["N", 0.1667, 0.1667, 0.36], ["N", 0.3333, 0.5, 0.36], ["N", 0.5, 0.8333, 0.36], ["N", 0.5, 0.3333, 0.36], ["N", 0.6667, 0.6667, 0.36], ["N", 0.8333, 1.0, 0.36], ["N", 0.6667, 0.1667, 0.36], ["N", 0.8333, 0.5, 0.36], ["N", 0.0, 0.8333, 0.36], ["N", 1.0, 0.3333, 0.36], ["H", 0.3333, 1.0, 0.3384], ["H", 0.1667, 0.1667, 0.3384], ["H", 0.3333, 0.5, 0.3384], ["H", 0.5, 0.8333, 0.3384], ["H", 0.6667, 0.6667, 0.3384], ["H", 0.6667, 0.1667, 0.3384], ["H", 0.8333, 0.5, 0.3384], ["H", 0.0, 0.8333, 0.3384], ["H", 1.0, 0.3333, 0.3384], ["Ga", 0.9927, 0.4997, 0.0045], ["Ga", 0.1548, 0.8316, 0.9933], ["Ga", 0.9983, 0.0079, 0.0007], ["Ga", 0.1611, 0.3465, 0.9974], ["Ga", 0.3235, 0.6688, 0.0003], ["Ga", 0.3228, 0.1541, 0.0009], ["Ga", 0.4888, 0.497, 0.9987], ["Ga", 0.6546, 0.8259, 0.0035], ["Ga", 0.5026, 0.0003, 0.0011], ["Ga", 0.6595, 0.3313, 0.9994], ["Ga", 0.825, 0.667, 0.0032], ["Ga", 0.8286, 0.1699, 0.9996], ["N", 0.1573, 0.6715, 0.0141], ["N", 0.3298, 0.9903, 0.0131], ["N", 0.1628, 0.1762, 0.012], ["N", 0.3277, 0.5032, 0.0133], ["N", 0.4912, 0.8297, 0.0151], ["N", 0.4895, 0.3282, 0.012], ["N", 0.6565, 0.66, 0.0146], ["N", 0.827, 0.9987, 0.0126], ["N", 0.6659, 0.1705, 0.0142], ["N", 0.8242, 0.4987, 0.0145], ["N", 0.9966, 0.8393, 0.012], ["N", 0.9946, 0.3334, 0.0145], ["Ga", 0.1665, 0.6691, 0.0548], ["Ga", 0.3325, 0.997, 0.0543], ["Ga", 0.1667, 0.1694, 0.0544], ["Ga", 0.3324, 0.5004, 0.0544], ["Ga", 0.4976, 0.8326, 0.0556], ["Ga", 0.4988, 0.3329, 0.0541], ["Ga", 0.6646, 0.6649, 0.0556], ["Ga", 0.833, 0.0005, 0.0548], ["Ga", 0.667, 0.1675, 0.055], ["Ga", 0.8316, 0.4989, 0.0556], ["Ga", 0.0019, 0.8347, 0.0543], ["Ga", 0.0001, 0.3329, 0.0553], ["N", 0.0, 0.5, 0.0684], ["N", 0.1667, 0.8333, 0.0684], ["N", 0.0, 0.0, 0.0684], ["N", 0.1667, 0.3333, 0.0684], ["N", 0.3333, 0.6667, 0.0684], ["N", 0.3333, 0.1667, 0.0684], ["N", 0.5, 0.5, 0.0684], ["N", 0.6667, 0.8333, 0.0684], ["N", 0.5, 0.0, 0.0684], ["N", 0.6667, 0.3333, 0.0684], ["N", 0.8333, 0.6667, 0.0684], ["N", 0.8333, 0.1667, 0.0684], ["Ga", 0.0, 0.5, 0.1098], ["Ga", 0.1667, 0.8333, 0.1098], ["Ga", 0.0, 0.0, 0.1098], ["Ga", 0.1667, 0.3333, 0.1098], ["Ga", 0.3333, 0.6667, 0.1098], ["Ga", 0.3333, 0.1667, 0.1098], ["Ga", 0.5, 0.5, 0.1098], ["Ga", 0.6667, 0.8333, 0.1098], ["Ga", 0.5, 0.0, 0.1098], ["Ga", 0.6667, 0.3333, 0.1098], ["Ga", 0.8333, 0.6667, 0.1098], ["Ga", 0.8333, 0.1667, 0.1098], ["N", 0.1667, 0.6667, 0.1233], ["N", 0.3333, 1.0, 0.1233], ["N", 0.1667, 0.1667, 0.1233], ["N", 0.3333, 0.5, 0.1233], ["N", 0.5, 0.8333, 0.1233], ["N", 0.5, 0.3333, 0.1233], ["N", 0.6667, 0.6667, 0.1233], ["N", 0.8333, 1.0, 0.1233], ["N", 0.6667, 0.1667, 0.1233], ["N", 0.8333, 0.5, 0.1233], ["N", 0.0, 0.8333, 0.1233], ["N", 1.0, 0.3333, 0.1233], ["Ga", 0.1667, 0.6667, 0.1647], ["Ga", 0.3333, 1.0, 0.1647], ["Ga", 0.1667, 0.1667, 0.1647], ["Ga", 0.3333, 0.5, 0.1647], ["Ga", 0.5, 0.8333, 0.1647], ["Ga", 0.5, 0.3333, 0.1647], ["Ga", 0.6667, 0.6667, 0.1647], ["Ga", 0.8333, 1.0, 0.1647], ["Ga", 0.6667, 0.1667, 0.1647], ["Ga", 0.8333, 0.5, 0.1647], ["Ga", 0.0, 0.8333, 0.1647], ["Ga", 1.0, 0.3333, 0.1647], ["N", 0.0, 0.5, 0.1782], ["N", 0.1667, 0.8333, 0.1782], ["N", 0.0, 0.0, 0.1782], ["N", 0.1667, 0.3333, 0.1782], ["N", 0.3333, 0.6667, 0.1782], ["N", 0.3333, 0.1667, 0.1782], ["N", 0.5, 0.5, 0.1782], ["N", 0.6667, 0.8333, 0.1782], ["N", 0.5, 0.0, 0.1782], ["N", 0.6667, 0.3333, 0.1782], ["N", 0.8333, 0.6667, 0.1782], ["N", 0.8333, 0.1667, 0.1782], ["Ga", 0.0, 0.5, 0.2196], ["Ga", 0.1667, 0.8333, 0.2196], ["Ga", 0.0, 0.0, 0.2196], ["Ga", 0.1667, 0.3333, 0.2196], ["Ga", 0.3333, 0.6667, 0.2196], ["Ga", 0.3333, 0.1667, 0.2196], ["Ga", 0.5, 0.5, 0.2196], ["Ga", 0.6667, 0.8333, 0.2196], ["Ga", 0.5, 0.0, 0.2196], ["Ga", 0.6667, 0.3333, 0.2196], ["Ga", 0.8333, 0.6667, 0.2196], ["Ga", 0.8333, 0.1667, 0.2196], ["N", 0.1667, 0.6667, 0.2331], ["N", 0.3333, 1.0, 0.2331], ["N", 0.1667, 0.1667, 0.2331], ["N", 0.3333, 0.5, 0.2331], ["N", 0.5, 0.8333, 0.2331], ["N", 0.5, 0.3333, 0.2331], ["N", 0.6667, 0.6667, 0.2331], ["N", 0.8333, 1.0, 0.2331], ["N", 0.6667, 0.1667, 0.2331], ["N", 0.8333, 0.5, 0.2331], ["N", 0.0, 0.8333, 0.2331], ["N", 1.0, 0.3333, 0.2331], ["H", 0.3333, 1.0, 0.2547], ["H", 0.1667, 0.1667, 0.2547], ["H", 0.3333, 0.5, 0.2547], ["H", 0.5, 0.8333, 0.2547], ["H", 0.6667, 0.6667, 0.2547], ["H", 0.6667, 0.1667, 0.2547], ["H", 0.8333, 0.5, 0.2547], ["H", 0.0, 0.8333, 0.2547], ["H", 1.0, 0.3333, 0.2547], ["O", 0.1479, 0.4712, 0.7725], ["Si", 0.54, 0.1475, 0.8795], ["Si", 0.7753, 0.8831, 0.6935], ["O", 0.1063, 0.3034, 0.7192], ["O", 0.0659, 0.7572, 0.9563], ["O", 0.8773, 0.0375, 0.7062], ["O", 0.6742, 0.8142, 0.6272], ["O", 0.6284, 0.23, 0.9079], ["O", 0.8918, 0.1482, 0.6287], ["O", 0.0831, 0.9469, 0.8627], ["O", 0.5229, 0.7187, 0.7613], ["O", 0.6534, 0.3179, 0.9613], ["O", 0.9534, 0.0788, 0.8526], ["O", 0.9977, 0.32, 0.8696], ["O", 0.2689, 0.8038, 0.892], ["O", 0.5912, 0.123, 0.6795], ["O", 0.9859, 0.5057, 0.964], ["O", 0.9748, 0.1628, 0.9097], ["Sc", 0.7503, 0.7581, 0.9354], ["O", 0.3565, 0.3259, 0.7262], ["Si", 0.4169, 0.4137, 0.9319], ["O", 0.4953, 0.3281, 0.6807], ["O", 0.8164, 0.2002, 0.7316], ["O", 0.3038, 0.1936, 0.6416], ["Si", 0.4111, 0.2323, 0.7089], ["O", 0.1315, 0.5813, 0.8602], ["Sc", 0.9004, 0.5662, 0.8013], ["Si", 0.6185, 0.1572, 0.6473], ["Si", 0.945, 0.7982, 0.8791], ["O", 0.2776, 0.716, 0.7486], ["O", 0.9685, 0.9606, 0.6249], ["O", 0.8932, 0.6927, 0.6312], ["Si", 0.0294, 0.2284, 0.6483], ["Si", 0.2871, 0.1958, 0.7975], ["Si", 0.89, 0.531, 0.7147], ["O", 0.555, 0.4969, 0.7696], ["O", 0.9326, 0.6943, 0.7132], ["Si", 0.9464, 0.1739, 0.7278], ["O", 0.0026, 0.525, 0.736], ["O", 0.8244, 0.5036, 0.9245], ["O", 0.7454, 0.7778, 0.7211], ["Si", 0.4919, 0.6101, 0.8859], ["O", 0.5706, 0.0069, 0.9654], ["O", 0.3512, 0.5663, 0.7204], ["O", 0.3892, 0.5593, 0.8027], ["Si", 0.2306, 0.4395, 0.7963], ["O", 0.016, 0.5097, 0.6331], ["O", 0.0736, 0.133, 0.6674], ["Si", 0.6846, 0.6387, 0.8378], ["O", 0.5493, 0.5666, 0.8584], ["O", 0.4094, 0.7369, 0.6354], ["O", 0.0148, 0.0536, 0.955], ["O", 0.471, 0.5022, 0.9605], ["Si", 0.5324, 0.6202, 0.7846], ["O", 0.5085, 0.8769, 0.7237], ["Sc", 0.6073, 0.0879, 0.7193], ["O", 0.2812, 0.261, 0.9396], ["O", 0.6246, 0.2254, 0.8523], ["Si", 0.1789, 0.0954, 0.943], ["O", 0.4372, 0.714, 0.875], ["Si", 0.4037, 0.3587, 0.6575], ["Si", 0.2747, 0.3995, 0.7114], ["Si", 0.1444, 0.5343, 0.9494], ["O", 0.5463, 0.3989, 0.9197], ["O", 0.6529, 0.7004, 0.8094], ["O", 0.1744, 0.0216, 0.9136], ["Si", 0.5969, 0.904, 0.9467], ["O", 0.0028, 0.6921, 0.8841], ["O", 0.3792, 0.1271, 0.8776], ["Si", 0.0354, 0.0187, 0.7703], ["O", 0.0788, 0.6613, 0.7847], ["O", 0.8294, 0.7583, 0.8542], ["O", 0.8574, 0.8344, 0.6728], ["O", 0.986, 0.3153, 0.6702], ["Si", 0.2209, 0.0875, 0.8821], ["O", 0.1171, 0.9156, 0.6572], ["Si", 0.5704, 0.8446, 0.645], ["O", 0.9922, 0.8949, 0.7486], ["Si", 0.1856, 0.0798, 0.6654], ["O", 0.5882, 0.002, 0.6329], ["O", 0.1137, 0.5605, 0.9167], ["O", 0.6213, 0.6895, 0.9068], ["Si", 0.9258, 0.6087, 0.9499], ["O", 0.7251, 0.5239, 0.8285], ["O", 0.2463, 0.309, 0.7875], ["Si", 0.04, 0.4328, 0.8439], ["O", 0.2767, 0.6692, 0.9629], ["Sc", 0.6297, 0.317, 0.8178], ["O", 0.2041, 0.1353, 0.8283], ["O", 0.9052, 0.8349, 0.9086], ["Si", 0.1272, 0.6553, 0.8888], ["O", 0.735, 0.4041, 0.7809], ["O", 0.3746, 0.482, 0.9055], ["O", 0.7681, 0.2999, 0.6412], ["Si", 0.1277, 0.5971, 0.7594], ["O", 0.4443, 0.2409, 0.8036], ["O", 0.7274, 0.454, 0.7275], ["Si", 0.919, 0.4042, 0.6571], ["O", 0.6188, 0.7899, 0.9652], ["O", 0.8144, 0.6522, 0.7635], ["Si", 0.6655, 0.3614, 0.9288], ["Si", 0.4291, 0.8375, 0.8917], ["O", 0.755, 0.9661, 0.9316], ["O", 0.8876, 0.4747, 0.6839], ["Si", 0.041, 0.0278, 0.8333], ["Si", 0.4191, 0.7225, 0.7363], ["O", 0.8742, 0.1893, 0.962], ["O", 0.2691, 0.1026, 0.6946], ["O", 0.8062, 0.6415, 0.9639], ["O", 0.4909, 0.4645, 0.633], ["O", 0.2007, 0.0728, 0.775], ["Si", 0.868, 0.7575, 0.7351], ["O", 0.1489, 0.3978, 0.9598], ["O", 0.1639, 0.3345, 0.6299], ["O", 0.9145, 0.4299, 0.8266], ["O", 0.3067, 0.398, 0.6775], ["O", 0.6354, 0.866, 0.6772], ["Si", 0.6893, 0.4868, 0.7585], ["Si", 0.9511, 0.8421, 0.6462], ["O", 0.2356, 0.0425, 0.9686], ["O", 0.1842, 0.2122, 0.8793], ["O", 0.4802, 0.8334, 0.9233], ["O", 0.4936, 0.1803, 0.7285], ["O", 0.145, 0.4035, 0.8256], ["O", 0.5221, 0.9924, 0.8796], ["Si", 0.0284, 0.198, 0.8774], ["Si", 0.9056, 0.1038, 0.9395], ["O", 0.9696, 0.9607, 0.8036], ["O", 0.5298, 0.1892, 0.6234], ["O", 0.9809, 0.1189, 0.7585]]}, "definitions": "The barrier for holes is the channel's valence edge less the insulator's, and that for electrons is the insulator's conduction edge less the channel's. By our own rule, the glass's valence edge passes over one filled level for every 20 anions, which in oxides usually puts it 0.2 to 0.7 eV under the highest, and with nitrogen can put it further. Its conduction edge passes over up to as many empty levels that are spread over fewer than ten atoms.", "run_times": ["r²SCAN and HSE06 on the channel's crystal (4 atoms): 11 s on 16 vCPUs (Intel Xeon).", "melt, quench and vibrations of the glass with PET-MAD, 6 runs (115 atoms): 929 to 3,135 s each on 4 vCPUs (AMD EPYC, Intel Xeon).", "r²SCAN relaxation of the glass in the DFT code, 6 runs (115 atoms): 183 to 496 s each on 16 vCPUs (AMD EPYC, Intel Xeon).", "levels of the glass in the DFT code, once with HSE06 and twice with dielectric-dependent PBE0, 6 runs (115 atoms): 244 to 432 s each on 16 vCPUs (AMD EPYC, Intel Xeon).", "melt and quench of the insulator on the channel with PET-MAD, 10 runs (298 atoms): 1,289 to 6,623 s each on 16 vCPUs (AMD EPYC).", "r²SCAN relaxation of the stack in the DFT code, 10 runs (388 atoms): 256 to 1,274 s each on 16 vCPUs (AMD EPYC, Intel Xeon)."]}